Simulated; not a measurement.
{"material": "amorphous SiO₂/largely crystalline HfO₂ with an oxide layer of 75% P and 25% Nb", "family": "dipole layers between amorphous silica and largely crystalline hafnia", "design": {"dopant": "Nb", "codopant": "P", "share": 75}, "added_cations_1e14_per_cm2": {"Nb": 1.81, "P": 5.44}, "method": "Learned potentials made this structure. NEP89 quenched the two films, and PET-MAD relaxed them, and then, with every mass set to 25 u, melted the middle of the stack at 5000 K, held it at 3200 K for 4.5 ps, cooled it to 1400 K in 9 ps and then to 100 K, and relaxed it. r²SCAN at 500 eV (PAW, Γ point, dipole correction) then relaxed it for up to 12 steps, towards 0.12 eV/Å. Atoms tagged 0 stayed where the potentials put them, and those tagged 2 moved as one body. The undoped stacks' and crystalline oxides' values were calculated beforehand in the DFT code, with the same PAW files. A threshold shift is the vacuum step of a blank, which is the same stack with a layer of HfO₂, less this stack's. Each film's order is measured by the strongest Bragg peak of its outermost 12 cations, which is 1 in a perfect crystal. With only that many atoms, even a glass has a sizeable peak by chance. They are mostly atoms that are held during the melt, so either film can be less ordered nearer the layer. A cell counts only if a chain of bonds to oxygen joins the silica to the hafnia. By our own rule, a bond is within 1.25 times the sum of two covalent radii, or 3.1 Å for Ag, Cd, Hg, Tl, Pb, Bi and Po. This test wasn't applied to the blank's cells, or to those of the check against measurements. In trials with P alone, no chain of bonds joined the silica to the hafnia in 3 of 16 cells. The shift of such a cell is that of two separate faces with the oxide between them, and not of a bonded gate stack.", "check_against_measurements": "This method missed its check: for six elements, differences between mean shifts were 0.32 V off, where 0.25 was allowed and predicting no change gives 0.44. That supports a large change's direction, and not its size. The other quantities are unchecked. No measured shift was compared for Nb. No measured shift was compared for P.", "limits": "There is no silicon channel, gate metal or fixed charge, and the layer was put at the interface by hand. The potentials have no explicit long-range electrostatics. PET-MAD's energies favour large dipoles more than r²SCAN's do, so it probably exaggerates differences between layers. The slab's free faces can set its gap. The melt's height is fixed by an assumed volume for each oxide, which the added thickness mostly repeats.", "zero_of_the_shifts": "The blank only adds HfO₂ to HfO₂, which should shift nothing, yet its vacuum step lies 0.26 ± 0.05 V from that of the stack with no layer, for an unknown cause. So the zero of these shifts is unsure by about that much, and those from the blank were mostly more negative than the measured ones.", "threshold_shift_of_all_cells_V": {"mean": -0.595, "standard_error": 0.086, "cells": 114, "mean_from_the_stack_with_no_layer": -0.318}, "left_out_of_the_mean_because": "the gap was under 0.2 eV", "r2SCAN": {"vacuum_step_hafnia_less_silica_eV": -3.67, "slab_gap_eV": 0.012, "highest_filled_state_shares": {"O": 0.82, "Si": 0.04, "Hf": 0.06, "P": 0.0, "Nb": 0.08}, "lowest_empty_state_shares": {"O": 0.49, "Si": 0.01, "Hf": 0.39, "P": 0.0, "Nb": 0.11}, "threshold_shift_V": 2.525, "largest_force_left_eV_per_angstrom": 0.12, "dopants": {"Nb": {"effective_coordination_number": 4.17, "oxygen_bond_angstrom": 1.888, "share_of_its_oxygens_on_Si": 0.0, "share_of_its_oxygens_on_Hf": 0.62}, "P": {"effective_coordination_number": 3.9, "oxygen_bond_angstrom": 1.536, "share_of_its_oxygens_on_Si": 0.23, "share_of_its_oxygens_on_Hf": 0.5}}, "strongest_Bragg_peak_of_the_outermost": {"Hf": 1.0, "Si": 0.61}, "fewest_bonds_to_cut_to_part_the_films": 5, "Si_O_Si_bridges": 44, "oxygens_on_one_Si": 8, "O_O_bonds": 0}, "structure_from_the_learned_potentials": {"cell_angstrom": [10.5, 10.5, 30.0], "elements": "O O O O O O O O O Si O O Si Si O Si Si Si O O O O O O O Si O O O O O Si O O O O O O O O O O Si Si Si O Si O O O Si O O O Si Si O O Si Si Si O Si O Si Si O O Si O Si Si O Hf O O Hf Hf Hf O O Hf Hf O O O O Hf O O O O Hf Hf Hf Hf Hf O O O O Hf Hf O O O Hf O Hf O O O Hf Hf O O Hf O O Hf O Hf O O O Hf Hf O O O O O O Hf O O O O O O O O O O O P O O P O O P O O Nb O O O O O O O P O P O O O Nb P O O", "tags": "0110111011010100010100100010011100100001110011011111110100010000010011112111221212211112112211111122211222221222112122222212122111112212221211111111111111111111111111111111", "positions_angstrom": [[2.528, 2.356, 7.663], [2.073, 7.585, 10.881], [9.307, 0.324, 10.422], [9.384, 2.866, 5.39], [2.691, 2.512, 12.093], [0.249, 3.585, 11.924], [9.716, 8.168, 10.227], [5.701, 1.542, 8.048], [3.874, 9.024, 9.365], [2.323, 8.497, 9.493], [9.777, 0.232, 5.66], [1.285, 6.396, 10.449], [1.121, 2.605, 8.437], [9.475, 3.314, 12.902], [4.651, 5.591, 5.12], [5.046, 5.304, 8.275], [5.757, 1.38, 6.435], [10.062, 9.627, 9.6], [10.267, 6.33, 7.476], [8.53, 2.22, 12.198], [6.161, 8.542, 7.778], [0.676, 4.146, 8.28], [5.496, 8.897, 12.784], [8.3, 8.687, 6.108], [2.06, 7.514, 8.261], [2.782, 2.344, 6.044], [6.687, 0.2, 14.276], [6.246, 7.569, 5.335], [6.214, 5.723, 7.243], [6.204, 8.194, 10.403], [1.214, 9.714, 9.56], [10.164, 6.677, 10.669], [2.756, 3.814, 5.356], [6.211, 10.37, 5.961], [7.361, 2.16, 9.909], [10.495, 1.789, 7.596], [9.468, 9.701, 8.114], [2.093, 6.323, 5.951], [4.251, 1.66, 5.822], [4.748, 1.072, 12.833], [1.2, 2.1, 9.966], [4.982, 6.341, 11.955], [6.706, 8.83, 6.281], [8.045, 3.649, 5.977], [5.963, 10.467, 12.875], [4.745, 2.044, 10.444], [3.29, 5.213, 5.939], [8.586, 6.851, 14.687], [5.715, 5.373, 14.211], [4.717, 6.623, 9.11], [4.28, 2.347, 11.944], [5.623, 4.054, 9.125], [6.968, 0.213, 11.633], [9.869, 6.55, 12.255], [1.117, 7.121, 6.99], [8.074, 1.205, 11.006], [1.428, 1.684, 5.396], [7.371, 4.934, 5.148], [9.78, 4.975, 8.242], [1.207, 2.33, 11.541], [6.162, 5.963, 5.637], [6.855, 2.518, 6.0], [9.676, 9.382, 6.544], [8.59, 4.231, 7.416], [10.389, 1.69, 5.964], [5.258, 8.15, 9.083], [3.717, 4.89, 7.469], [0.492, 8.458, 6.298], [6.029, 7.63, 11.903], [9.426, 5.506, 9.77], [5.865, 2.47, 9.346], [8.602, 6.226, 13.187], [3.553, 9.064, 24.88], [6.782, 6.903, 18.853], [9.975, 2.585, 20.734], [7.392, 6.966, 12.429], [1.804, 2.663, 24.449], [1.804, 7.912, 24.447], [1.655, 2.451, 20.814], [7.056, 6.623, 24.816], [3.866, 10.204, 21.224], [3.553, 5.248, 23.349], [5.304, 7.911, 24.448], [0.14, 10.458, 21.306], [8.303, 1.97, 16.485], [1.312, 8.454, 16.299], [7.142, 4.955, 21.3], [0.057, 10.498, 23.349], [8.594, 1.168, 18.746], [1.099, 4.27, 16.792], [0.052, 3.813, 24.873], [5.302, 9.378, 23.06], [1.983, 9.524, 20.356], [5.273, 4.326, 20.66], [5.095, 8.377, 21.144], [1.273, 6.255, 16.809], [8.874, 4.27, 20.414], [8.647, 6.235, 19.488], [0.055, 6.624, 24.816], [3.555, 1.373, 24.822], [1.804, 4.127, 23.058], [7.788, 0.064, 15.826], [5.241, 1.294, 20.66], [8.806, 9.382, 23.056], [1.806, 1.401, 22.868], [8.807, 6.653, 22.862], [8.804, 2.661, 24.442], [0.055, 9.065, 24.873], [8.862, 0.604, 20.653], [7.051, 3.812, 24.869], [5.3, 1.399, 22.862], [7.055, 1.372, 24.813], [9.101, 7.621, 20.865], [1.864, 6.284, 20.567], [5.304, 6.65, 22.864], [8.789, 9.246, 19.907], [5.302, 2.662, 24.443], [8.803, 4.13, 23.054], [8.809, 1.402, 22.86], [0.053, 5.247, 23.347], [1.806, 6.649, 22.864], [7.054, 10.496, 23.347], [6.509, 2.746, 20.299], [3.554, 3.814, 24.875], [1.525, 3.556, 19.119], [7.053, 5.247, 23.347], [3.554, 10.496, 23.353], [0.618, 7.941, 20.587], [1.901, 0.938, 19.799], [6.909, 7.599, 20.846], [4.828, 0.861, 18.754], [1.909, 6.323, 18.639], [1.807, 9.376, 23.056], [8.805, 7.914, 24.444], [6.881, 0.078, 21.241], [3.554, 6.622, 24.819], [0.054, 1.372, 24.819], [5.301, 4.128, 23.053], [7.333, 6.969, 16.9], [7.054, 9.063, 24.873], [3.236, 7.812, 20.835], [5.385, 8.461, 19.052], [8.7, 3.673, 18.425], [3.823, 2.731, 20.852], [9.793, 6.647, 16.849], [2.536, 6.443, 14.393], [8.801, 8.841, 16.142], [8.637, 4.6, 13.351], [1.442, 3.035, 17.639], [3.141, 6.402, 15.803], [10.219, 2.498, 14.184], [4.825, 5.243, 13.07], [1.086, 6.083, 14.556], [3.508, 5.245, 21.247], [2.277, 9.366, 15.161], [4.862, 3.837, 12.379], [0.583, 1.017, 12.388], [5.55, 5.456, 19.07], [2.879, 9.319, 18.575], [3.804, 9.834, 16.0], [1.375, 0.53, 14.646], [2.513, 2.162, 17.17], [0.101, 1.002, 13.891], [2.698, 7.935, 13.874], [8.629, 7.326, 16.16], [0.011, 5.311, 21.167], [3.249, 5.447, 13.407], [6.314, 9.948, 16.942], [4.586, 9.823, 17.848], [9.003, 2.305, 17.807], [9.449, 0.12, 14.225], [0.045, 2.162, 17.57]]}, "structure_after_r2SCAN": {"cell_angstrom": [10.5, 10.5, 30.0], "elements": "O O O O O O O O O Si O O Si Si O Si Si Si O O O O O O O Si O O O O O Si O O O O O O O O O O Si Si Si O Si O O O Si O O O Si Si O O Si Si Si O Si O Si Si O O Si O Si Si O Hf O O Hf Hf Hf O O Hf Hf O O O O Hf O O O O Hf Hf Hf Hf Hf O O O O Hf Hf O O O Hf O Hf O O O Hf Hf O O Hf O O Hf O Hf O O O Hf Hf O O O O O O Hf O O O O O O O O O O O P O O P O O P O O Nb O O O O O O O P O P O O O Nb P O O", "tags": "0110111011010100010100100010011100100001110011011111110100010000010011112111221212211112112211111122211222221222112122222212122111112212221211111111111111111111111111111111", "positions_angstrom": [[2.528, 2.356, 7.663], [2.48, 7.951, 11.026], [9.332, 0.218, 10.436], [9.384, 2.866, 5.39], [2.744, 2.542, 12.086], [0.272, 3.554, 11.935], [9.799, 8.073, 10.194], [5.701, 1.542, 8.048], [3.916, 9.092, 9.145], [2.392, 8.494, 9.537], [9.777, 0.232, 5.66], [1.28, 6.101, 10.408], [1.121, 2.605, 8.437], [9.457, 3.259, 12.826], [4.651, 5.591, 5.12], [5.046, 5.304, 8.275], [5.757, 1.38, 6.435], [10.119, 9.533, 9.577], [10.267, 6.33, 7.476], [8.574, 2.11, 12.157], [6.161, 8.542, 7.778], [0.676, 4.146, 8.28], [5.497, 8.896, 12.819], [8.3, 8.687, 6.108], [2.06, 7.514, 8.261], [2.782, 2.344, 6.044], [6.732, 0.191, 14.26], [6.246, 7.569, 5.335], [6.214, 5.723, 7.243], [6.176, 8.212, 10.415], [1.233, 9.712, 9.48], [10.288, 6.553, 10.608], [2.756, 3.814, 5.356], [6.211, 10.37, 5.961], [7.406, 2.113, 9.872], [10.495, 1.789, 7.596], [9.468, 9.701, 8.114], [2.093, 6.323, 5.951], [4.251, 1.66, 5.822], [4.769, 1.071, 12.86], [1.224, 2.092, 9.964], [5.078, 6.292, 11.964], [6.706, 8.83, 6.281], [8.045, 3.649, 5.977], [5.972, 10.458, 12.853], [4.822, 2.043, 10.471], [3.29, 5.213, 5.939], [8.736, 6.536, 14.703], [5.744, 5.38, 14.261], [4.758, 6.614, 9.132], [4.329, 2.348, 11.951], [5.643, 4.045, 9.115], [6.963, 0.186, 11.613], [9.882, 6.496, 12.218], [1.117, 7.121, 6.99], [8.104, 1.119, 10.946], [1.428, 1.684, 5.396], [7.371, 4.934, 5.148], [9.78, 4.975, 8.242], [1.263, 2.343, 11.524], [6.162, 5.963, 5.637], [6.855, 2.518, 6.0], [9.676, 9.382, 6.544], [8.59, 4.231, 7.416], [10.389, 1.69, 5.964], [5.24, 8.165, 9.062], [3.717, 4.89, 7.469], [0.492, 8.458, 6.298], [6.041, 7.646, 11.904], [9.327, 5.464, 9.742], [5.907, 2.468, 9.334], [8.618, 6.158, 13.098], [3.801, 8.64, 24.884], [7.029, 6.544, 18.84], [10.229, 2.207, 20.789], [7.404, 7.056, 12.544], [2.052, 2.239, 24.454], [2.053, 7.488, 24.452], [1.908, 2.085, 20.845], [7.304, 6.199, 24.82], [4.104, 9.816, 21.232], [3.801, 4.824, 23.354], [5.552, 7.487, 24.452], [0.368, 10.046, 21.322], [8.64, 1.662, 16.518], [1.438, 8.414, 16.308], [7.38, 4.544, 21.315], [0.306, 10.074, 23.353], [9.047, 0.772, 18.734], [1.23, 4.194, 16.947], [0.3, 3.39, 24.878], [5.551, 8.954, 23.064], [2.246, 9.119, 20.32], [5.524, 3.925, 20.644], [5.345, 8.0, 21.094], [1.453, 6.193, 16.818], [9.116, 3.88, 20.439], [8.889, 5.842, 19.51], [0.303, 6.2, 24.82], [3.803, 0.95, 24.826], [2.053, 3.703, 23.062], [7.958, -0.11, 15.672], [5.494, 0.886, 20.643], [9.054, 8.958, 23.06], [2.054, 0.977, 22.872], [9.055, 6.229, 22.866], [9.052, 2.237, 24.447], [0.303, 8.641, 24.878], [9.119, 0.192, 20.644], [7.299, 3.388, 24.873], [5.549, 0.975, 22.866], [7.303, 0.948, 24.817], [9.354, 7.222, 20.878], [2.11, 5.871, 20.534], [5.552, 6.226, 22.869], [9.042, 8.838, 19.901], [5.55, 2.238, 24.447], [9.052, 3.706, 23.059], [9.058, 0.978, 22.864], [0.302, 4.823, 23.352], [2.055, 6.225, 22.869], [7.302, 10.072, 23.351], [6.773, 2.337, 20.305], [3.802, 3.391, 24.88], [1.732, 3.388, 19.266], [7.301, 4.823, 23.352], [3.802, 10.073, 23.358], [0.867, 7.535, 20.644], [2.106, 0.58, 19.827], [7.162, 7.198, 20.855], [5.083, 0.509, 18.739], [2.15, 6.156, 18.645], [2.055, 8.952, 23.06], [9.054, 7.49, 24.448], [7.13, -0.329, 21.242], [3.802, 6.198, 24.824], [0.302, 0.949, 24.824], [5.55, 3.705, 23.058], [7.533, 6.768, 16.911], [7.303, 8.639, 24.877], [3.484, 7.403, 20.86], [5.652, 8.1, 19.034], [8.97, 3.286, 18.479], [4.081, 2.314, 20.873], [9.976, 6.574, 16.87], [2.644, 6.41, 14.404], [8.911, 8.648, 15.97], [8.546, 4.518, 13.194], [1.705, 2.971, 17.728], [3.285, 6.347, 15.811], [10.186, 2.461, 14.16], [4.901, 5.226, 13.081], [1.204, 6.024, 14.636], [3.753, 4.824, 21.243], [2.346, 9.369, 15.147], [4.943, 3.811, 12.434], [0.684, 1.009, 12.398], [5.818, 5.075, 19.086], [3.145, 8.953, 18.603], [3.879, 9.768, 16.064], [1.387, 0.556, 14.72], [2.888, 2.25, 17.279], [0.159, 0.995, 13.864], [2.772, 7.904, 13.931], [8.791, 7.135, 16.1], [0.244, 4.929, 21.196], [3.319, 5.429, 13.407], [6.536, 9.682, 16.877], [4.843, 9.51, 17.758], [9.362, 1.96, 17.824], [9.536, 0.044, 14.156], [0.411, 1.953, 17.595]]}, "notes_on_the_results": {"note": "This is one small cell. Its step scatters from cell to cell by 0.6 to 1.2 V, depending on the layer, so only the mean of many is a prediction. A state's shares are as the DFT code divides it among the atoms, and another division would give other shares. In 30 of the 114 cells in the mean, cutting 3 bonds or fewer would part the two films. The other 84 have a mean shift of −0.62 ± 0.10 V."}, "run_times": ["melt and quench of 2 cells with the learned potential PET-MAD, 64 runs (172 atoms): 2,128 to 6,033 s each on 4 vCPUs (AMD EPYC, Intel Xeon).", "r²SCAN relaxation, 127 runs (172 atoms): 105 to 955 s each on 16 vCPUs (AMD EPYC, Intel Xeon).", "HSE06 single point, 3 runs (172 atoms): 422 to 523 s each on 16 vCPUs (AMD EPYC, Intel Xeon)."]}